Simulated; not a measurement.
{"formula": "Cs2HgSn3S8", "space_group": "P2_12_12_1", "property": "relaxed structure and ground state", "method": {"name": "BLYP", "program": "dft", "in_general": "The crystal is relaxed with density functional theory in a plane-wave PAW code, using BLYP, a GGA functional, with spin. DFT starts from a learned potential's guess (PET-MAD or PET-OMat) where that lies near the starting structure, and from the starting structure too where the guess goes far. A few collinear magnetic orders are tried wherever a moment survives, and the relaxation keeps the starting symmetry unless such an order lowers it. All this is at 0 K, for perfectly ordered crystals, without zero-point energy, spin–orbit coupling, a Hubbard U or long-range dispersion forces."}, "structure": {"cell": {"a": 8.111, "b": 14.452, "c": 18.947}, "sites": [["Cs", "4a", 0.2104, 0.2263, 0.1662], ["Cs", "4a", 0.2462, 0.144, 0.5614], ["Hg", "4a", 0.029, 1.0148, 0.3493], ["Sn", "4a", 0.0252, 0.4673, 0.653], ["Sn", "4a", 0.2297, 0.4481, 0.9873], ["Sn", "4a", 0.2285, 0.4642, 0.322], ["S", "4a", -0.0146, 0.0734, 0.7416], ["S", "4a", 0.0157, 0.5837, 0.5542], ["S", "4a", 0.0205, 0.91, 0.2315], ["S", "4a", 0.0223, 0.8994, 0.4586], ["S", "4a", 0.2196, 0.8714, 0.8529], ["S", "4a", 0.2311, 0.6279, 0.154], ["S", "4a", 0.2327, 0.6104, 0.9405], ["S", "4a", 0.2299, 0.6252, 0.3693]], "relaxed_in": "BLYP", "starting_structure": "a measured one from the Crystallography Open Database", "before_relaxation": {"space_group": "P2_12_12_1", "cell": {"a": 7.667, "b": 12.341, "c": 17.901}, "sites": [["Cs", "4a", 0.2379, 0.1837, 0.1593], ["Cs", "4a", 0.2458, 0.1368, 0.5541], ["Hg", "4a", 0.0301, 0.9951, 0.3503], ["Sn", "4a", 0.0148, 0.4811, 0.6516], ["Sn", "4a", 0.231, 0.4269, 0.9842], ["Sn", "4a", 0.2344, 0.4534, 0.3196], ["S", "4a", 0.0041, 0.0988, 0.7388], ["S", "4a", 0.0041, 0.6121, 0.5509], ["S", "4a", 0.0246, 0.8854, 0.2294], ["S", "4a", 0.0326, 0.871, 0.4628], ["S", "4a", 0.2288, 0.8666, 0.854], ["S", "4a", 0.231, 0.6222, 0.1593], ["S", "4a", 0.2383, 0.6161, 0.9473], ["S", "4a", 0.2402, 0.6425, 0.3586]]}}, "values": {"volume_Å3_per_atom": 39.66, "density_g_per_cm3": 3.23, "formation_energy_eV_per_atom": -0.609, "band_gap_eV": 1.62, "least_direct_gap_eV": 1.65, "magnetic_order": "none"}, "measured": ["The calculation began from the structure of COD 4001814 (Morris et al., Chemistry of Materials, 2013, doi:10.1021/cm401817r)."], "notes_on_the_results": {"notes": ["Relaxed Cs₂HgSn₃S₈: space group P2_12_12_1, 56 atoms in the primitive cell, 39.66 Å³ per atom, 3.23 g/cm³", "Neighbours: Cs1 has 6 S at 3.78 to 4.12 Å [2 more S at 4.82 to 4.84 Å]. Cs2 has 9 S at 3.74 to 4.52 Å [1 more S at 5.26 Å]. Hg has 4 S at 2.62 to 2.70 Å [HgS₄ tetrahedron, angles 103 to 113°]. Sn1, Sn2 and Sn3 have 4 S at 2.39 to 2.52 Å [SnS₄ tetrahedron, angles 95 to 118°]. S1 has 2 Sn at 2.47 and 2.52 Å (103° apart) and 2 Cs at 4.05 and 4.14 Å. S2 and S8 have 2 Sn at 2.47 to 2.52 Å (86 to 103° apart) and 1 Cs at 3.92 to 4.12 Å. S3 and S5 have 1 Sn at 2.39 to 2.42 Å, 1 Hg at 2.62 to 2.70 Å (Sn–S–Hg 101 to 106°) and 2 Cs at 3.78 to 3.97 Å. S4 has 1 Sn at 2.39 Å, 1 Hg at 2.66 Å (Sn–S–Hg 100°) and 2 Cs at 3.93 and 4.43 Å. S6 has 1 Sn at 2.41 Å, 1 Hg at 2.67 Å (Sn–S–Hg 107°) and 1 Cs at 3.74 Å. S7 has 2 Sn at 2.51 Å (85° apart) and 3 Cs (1 at 3.91, 1 at 4.23 and 1 at 4.25 Å). The shortest Sn–Sn distance is 3.40 Å and Hg–Sn 3.86 Å.", "DFT ends in this structure from a learned potential's guess, which lay near the starting structure.", "Formation energy: −0.609 eV per atom, from bcc Cs (space group Im-3m), solid Hg (space group R-3m), grey Sn (space group Fd-3m) and orthorhombic S₈ (space group Fddd).", "Magnetism: no moments survive from a start with parallel spins.", "Band gap (BLYP): 1.62 eV, indirect, from the zone-boundary point k = (0.5, 0.5, 0) to Γ. The least direct gap is 1.65 eV, at Γ. Here k is in the reciprocal axes of the conventional cell."]}, "run_times": {"this_calculation": ["The learned potential PET-MAD, first guess at the structure, which DFT may not use (56 atoms): 11 s on 4 vCPUs (Intel Xeon).", "BLYP single point (56 atoms, 6 k-points, spin-polarised): 27 s on 16 vCPUs (AMD EPYC).", "BLYP relaxation, 3 runs (56 atoms): from 18 s (6 k-points, 2 steps) to 64 s (6 k-points, 13 steps) on 16 vCPUs, summing to 2.4 min.", "BLYP single point with band energies, 2 runs (56 atoms, 6 k-points): 2.5 min (bands at 27 k-points) and 6.0 min (bands at 69 k-points) on 16 vCPUs (Intel Xeon).", "Together these used 3.0 vCPU-hours."]}}